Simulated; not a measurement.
{"step": "MoO2(NH3)* → MoO2* + NH3*", "face": "β-Mo₂N(001)", "about": "Part of a network of reactions for the thermal atomic layer deposition of Mo2N on itself. The slab was cut from the crystal at rev-vdW-DF2's lattice (a = 4.244, c = 7.987 Å), and is 10.3 Å thick, with its lowest 67% of atoms held and Mo and N outermost. In rev-vdW-DF2 it had the lowest surface energy of 12 endings with the film's own formula, of 8 low-index faces that aren't polar, each in its smallest cell. In rev-vdW-DF2's tests of this slab with Cl, CO and an adatom, a finer k-mesh than the energies' moved an energy of adsorption by up to 0.03 eV (1.3%), a wider cell (where the site was the same) by 0.01 eV (0.4%), and more held layers by 0.01 eV (0.6%), where the percentages are of those energies' mean size. In rev-vdW-DF2 3.5% of the bulk crystal's phonon modes are imaginary, down to 125i cm⁻¹, so it may distort, though this slab didn't. By that functional's static energies this ending would take up more N wherever the film is stable, so a lone fragment here binds to a face that would probably be partly covered. Vibrations are taken on a rigid slab, so by the reduced mass the stretch of a bond to one of its N, other than H's, can be a quarter or more too low. The film is taken to be this form of the crystal, though it may grow in another, or be amorphous.", "method": "Plane-wave PAW DFT in our DFT code. rev-vdW-DF2 made the structures and vibrations, from starts that learned potentials proposed, and r²SCAN+rVV10, optB88-vdW and RPBE are single points on those structures. optB88-vdW is close kin to rev-vdW-DF2, so their agreement shows little, and RPBE has no dispersion, so it binds large fragments too weakly. A star marks what is adsorbed. Each fragment is alone in its cell on a clean face, where a film that grows is crowded and rough. Energies are electronic, with no zero-point energy unless they say so. The slab is Mo72N36, with its lowest 72 atoms held, in a cell of 1.08 nm² by 27.5 Å, with a dipole correction. Its k-mesh is 2×2 shifted for structures and 3×3 shifted for energies, which are extrapolated from a Gaussian smearing of 0.2 eV. Each energy had a search for lower electronic states. rev-vdW-DF2's also tested for a magnet, and the other methods have spin only where it found one. Wavenumbers are with the slab held still, so by the reduced mass the stretch of a bond to one of its atoms is too low, by up to about half where that atom is much the lighter. Reactants and products are each at their lowest found, and apart, from runs that aren't among those timed here. Atoms count as bonded within 1.22 times the sum of their covalent radii plus 0.1 Å, and hollows of different stacking aren't told apart.", "search": "The learned potential PET-MAD began 18 scans and 40 guesses with the bonds half made, and refined the lowest, which it also tried at 24 other places. Another learned potential climbed from 32 copies of the lowest tops. DFT tried 2 of the lowest paths, and a lower one may exist. Moves between sites and conformers are taken to be faster than the step. One calculator jumped between all these structures, which is the likely cause of any warning on its trajectory's energy.", "known_errors": ["Against 15 barriers of small molecules on Ru, Rh, Ir and NiAl, derived from measurements (three are those of functionals that match molecular beams, one of them RPBE), the mean absolute error was 0.41 eV (46% of the mean size) in rev-vdW-DF2, 0.50 (55%) in r²SCAN+rVV10, 0.35 (39%) in optB88-vdW and 0.16 (18%) in RPBE. On average rev-vdW-DF2 put the 7 from the gas 0.56 eV (77%) too low, the 5 splittings on the surface 0.29 eV (31%) too low and the 3 recombinations 0.28 eV (22%) too high. In rev-vdW-DF2, 29 differences between them of over 0.2 eV (0.87 on average) were 58% off, and 86% had the right sign. So rev-vdW-DF2 missed our pass mark (0.2 eV and 25%, with differences under 50% off and 85% right in sign). RPBE met it. Trends between faces are barely tested. No measured case had a halogen, a precursor or a large ligand, or was on Mo or a silicide.", "In all 26 whole reactions that were checked against tabulated enthalpies (of metal halides, carbonyls and RuO₄), all four methods put the way from the gaseous precursor to the film too far uphill, by a mean 1.6 to 1.9 eV a molecule (47% to 57% of the mean size). Their spread doesn't show this error, and how it's shared among the steps is unknown.", "A random 162 steps were searched again on PET-MAD alone, about three times as hard and from another seed. In rev-vdW-DF2 its top was over 0.1 eV lower (about 14% of a typical barrier) in 24, and that much higher in 11. Only 10 of the lower ones were converged saddles that lead to the products, and those were at most 0.5 eV lower.", "As a test of the program alone, VASP made r²SCAN+rVV10 single points on the same structures for 1099 steps of smaller fragments without spin. Its barriers differed from our DFT code's by a mean 0.004 eV (0.6% of their mean size), and by at most 0.03."], "outcome": "The top is a saddle that was converged on DFT's forces, with a negative curvature along its mode. DFT relaxations from its two sides gave the structures before and after it. Those could stop at 0.05 eV/Å, so either may be a shelf and no true minimum.", "top_above_the_reactants_eV": {"rev-vdW-DF2": 0.66, "r²SCAN+rVV10": 0.69, "optB88-vdW": 0.64, "RPBE": 0.67, "range": "0.05 eV, 8% of their mean size (0.05 eV without RPBE)"}, "reaction_energy_eV": {"rev-vdW-DF2": -0.14, "r²SCAN+rVV10": -0.09, "optB88-vdW": -0.15, "RPBE": -0.01, "range": "0.14 eV, of values near zero (0.06 eV without RPBE)", "signs": "too near zero to tell"}, "rates": {"about": "By transition-state theory, at kT/h over the highest in free energy of the top and the two sides, with no tunnelling, diffusion or count of equivalent paths. Where two fragments meet, a constant is per site, and is to be multiplied by both coverages. The adsorbate's atoms vibrate harmonically on a rigid slab, with imaginary modes and those under 50 cm⁻¹ raised to that, which understates the entropy of what is loosely bound.", "°C": [200, 300, 400], "forward": {"rev-vdW-DF2_zero_point_change_to_the_top_eV": -0.05, "rev-vdW-DF2_prefactor_over_the_top_at_300_°C_per_s": "4.4e+12", "log10_rate_constant_per_s": {"rev-vdW-DF2": [6.1, 7.3, 8.2], "r²SCAN+rVV10": [5.8, 7.1, 7.9], "optB88-vdW": [6.4, 7.5, 8.3], "RPBE": [6.0, 7.2, 8.1], "range": [0.6, 0.4, 0.4], "range_without_RPBE": [0.6, 0.4, 0.4]}}, "backward": {"rev-vdW-DF2_zero_point_change_to_the_top_eV": -0.05, "rev-vdW-DF2_prefactor_over_the_top_at_300_°C_per_s": "7.4e+12", "log10_rate_constant_per_s": {"rev-vdW-DF2": [4.9, 6.3, 7.3], "r²SCAN+rVV10": [5.0, 6.4, 7.4], "optB88-vdW": [5.0, 6.4, 7.4], "RPBE": [6.1, 7.3, 8.2], "range": [1.2, 1.0, 0.9], "range_without_RPBE": [0.1, 0.1, 0.1]}}}, "in_rev-vdW-DF2": {"apart": {"MoO2(NH3)*": "Mo to 4 Mo; O to 1 Mo (×2)", "MoO2*": "Mo to 4 Mo; O to 1 Mo (×2)", "NH3*": "N to 1 Mo"}, "along_the_path": {"before": {"eV_against_the_top_on_the_structures_mesh": -0.64, "parting_Mo1–N2_Å": 2.27, "bonded": "Mo to 4 Mo; O to 1 Mo (×2)"}, "top": {"eV_against_the_top_on_the_structures_mesh": 0.0, "parting_Mo1–N2_Å": 2.67, "bonded": "Mo to 4 Mo; O to 1 Mo (×2)"}, "after": {"eV_against_the_top_on_the_structures_mesh": -0.47, "parting_Mo1–N2_Å": 3.02, "bonded": "Mo to 4 Mo; N to 1 Mo; O to 1 Mo (×2)"}}, "at_the_top": {"bonds_to_the_slab_Å": {"Mo1–Mo(s)": [2.62, 2.64, 2.71, 2.71], "O6–Mo(s)": [2.01], "O7–Mo(s)": [2.02]}, "own_bonds_Å": {"N2–H3": 1.02, "N2–H4": 1.02, "N2–H5": 1.03, "Mo1–O6": 1.88, "Mo1–O7": 1.88}, "bader_charge_e": -0.88, "bader_charges_e": {"Mo1": 1.1, "N2": -1.06, "H3": 0.37, "H4": 0.37, "H5": 0.35, "O6": -1.01, "O7": -1.01}, "work_function_eV": {"clean": 4.15, "with_it": 3.89}, "d_band_centre_of_the_bonded_atoms_when_clean_eV": -0.3, "largest_move_of_a_slab_atom_Å": 0.12, "wavenumbers_cm-1": "163i 40 111 131 152 161 209 237 254 352 353 409 428 651 688 1071 1585 1595 3292 3407 3462", "structure_Å": "Mo1 0.00 0.00 1.44; N2 1.65 -1.68 2.70; H3 2.16 -1.04 3.32; H4 0.99 -2.24 3.25; H5 2.34 -2.33 2.30; O6 -1.30 -1.32 1.77; O7 1.33 1.29 1.77; Mo(s) 1.52 1.49 -0.23; Mo(s) -1.50 -1.51 -0.23; Mo(s) 1.44 -1.45 -0.23; Mo(s) -1.43 1.44 -0.22"}}, "doubts": ["Some of these results are doubtful; see the notes after them."], "notes_on_the_results": {"doubts": ["NH3* had the program's warning on its electronic state: density in vacuum."]}, "run_times": ["a search for a fragment's poses with the learned potential PET-MAD (115 atoms): 896 s on 16 vCPUs (Intel Xeon).", "a search for a step's saddles with the learned potential PET-MAD (115 atoms): 2,769 s on 16 vCPUs (AMD EPYC).", "rev-vdW-DF2 search for a saddle and its ends in our DFT code, with the learned potential PET-MAD choosing the steps (115 atoms): 1,633 s on 16 vCPUs (AMD EPYC).", "rev-vdW-DF2 relaxation of a slab in our DFT code (108 atoms): 56 s on 16 vCPUs (AMD EPYC).", "rev-vdW-DF2 single point on a slab in our DFT code, with a search for lower electronic states, 3 runs (108 to 115 atoms): 31 to 1,487 s each on 16 vCPUs (AMD EPYC, Intel Xeon).", "r²SCAN+rVV10 single point on a slab in our DFT code, with a search for lower electronic states, 2 runs (108 to 115 atoms): 227 to 308 s each on 16 vCPUs (AMD EPYC, Intel Xeon).", "optB88-vdW single point on a slab in our DFT code, with a search for lower electronic states, 2 runs (108 to 115 atoms): 95 to 297 s each on 16 vCPUs (Intel Xeon).", "RPBE single point on a slab in our DFT code, with a search for lower electronic states, 2 runs (108 to 115 atoms): 56 to 122 s each on 16 vCPUs (AMD EPYC, Intel Xeon).", "searches for saddles and their ends with a learned potential, and not DFT (115 atoms): 32 s on one shared H100.", "rev-vdW-DF2 force constants of an adsorbate by finite differences in our DFT code, 2 runs (115 atoms): 491 to 585 s each on 16 vCPUs (AMD EPYC)."]}